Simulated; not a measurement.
{"formula": "LaPO4", "space_group": "I4_1/a", "property": "effective masses", "method": {"name": "r²SCAN without spin–orbit coupling or phonons, as the bare bands' conductivity masses, averaged over each edge's carriers at 300 K", "program": "The DFT code and BoltzTraP2 26.3.1"}, "notes": ["A carrier's mass is the harmonic mean over directions.", "The distance to the next band is the least at one k-point, among the states within 0.1 eV of the edge.", "A density-of-states mass gives the effective density of states at 300 K, and can lie under the conductivity mass where a band isn't parabolic.", "Values are capped at 50 mₑ. A heavier mass is only rough, and the interpolation's noise can make it far too light.", "Coordinates of k are in the reciprocal axes of the conventional cell.", "The remaining notes are on the crystal's structure and ground state.", "The gap in r²SCAN is typically 20 to 30% too narrow, by our tests."], "caution": "Some of these results are doubtful; see the notes after them.", "values": {"electron_mass_mₑ": 48, "electron_masses_by_direction_mₑ": {"in the ab plane": 40, "along c": "over 50"}, "electron_density_of_states_mass_mₑ": 43, "effective_density_of_conduction_states_at_300_K_per_cm3": 7e+21, "conduction_bottom_at": "near k = (0.51, 0.14, 0)", "distance_to_the_next_conduction_band_eV": 0.0, "hole_mass_mₑ": 3.4, "hole_masses_by_direction_mₑ": {"in the ab plane": 2.9, "along c": 5.7}, "hole_density_of_states_mass_mₑ": 8.0, "effective_density_of_valence_states_at_300_K_per_cm3": 5.7e+20, "valence_top_at": "near k = (0.27, 0.09, 0.02)", "distance_to_the_next_valence_band_eV": 0.09}, "structure": {"origin_choice": 2, "cell": {"a": 4.995, "c": 11.901}, "sites": [["La", "4a", 0, 0.25, 0.125], ["P", "4b", 0, 0.25, 0.625], ["O", "16f", 0.1016, 0.0125, 0.6964]], "relaxed_in": "r²SCAN", "starting_structure": "a calculated one from the Open Quantum Materials Database"}, "ground_state": {"method": "r²SCAN", "program": "dft", "energy_above_hull_meV_per_atom": 59, "magnetic_order": "none"}, "notes_on_the_results": {"notes": ["Electrons, whose edge lies at a point near k = (0.51, 0.14, 0): 40.3 mₑ in the ab plane and 78 along c, with a harmonic mean of 48.0. Their density-of-states mass, with all bands and valleys, is 42.6 mₑ. At the edge's own wavevector, the next band lies 0.07 eV higher. Among the states within 0.1 eV of the edge, that vertical distance falls to zero.", "HSE06 puts the conduction bottom near k = (0.5, 0.25, 0.5), so the electrons' masses may differ from these.", "The remaining notes are on the crystal's structure and ground state.", "The crystal lies 59 meV per atom above another structure of this formula, a measured one (COD 9001647) in space group P2_1/c."], "on_the_method": {"known_error": "We have no test on bands as narrow as its electrons' and holes', whose masses depend strongly on the functional, and whose real carriers often hop as small polarons."}}, "run_times": {"this_property": ["r²SCAN single point with band energies, 2 runs (12 atoms, 75 k-points): 6 s (bands at 2 k-points) and 15 s (bands at 67 k-points) on 4 vCPUs (Intel Xeon).", "r²SCAN single point with band energies, 4 runs (12 atoms, 75 k-points): from 10 s to 20 s (both of those: bands at 320 k-points) on 16 vCPUs (Intel Xeon), summing to 57 s.", "BoltzTraP2, band interpolation and Boltzmann transport (12 atoms, 19 bands, 509 irreducible k-points): 12 s on 4 vCPUs (Intel Xeon).", "Together these used 17 vCPU-minutes."]}}